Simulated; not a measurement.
{"formula": "Sr3Sn2O7", "space_group": "Cmcm", "property": "vacancy", "of": {"defect": "O vacancy", "site": ["O", "4c", 0, 0.6836, 0.25], "charge": 0}, "method": {"name": "r²SCAN supercell, relaxed in a fixed cell", "program": "dft", "known_error": "In 25 pure metals the vacancy's energy was 0.3 eV from the measured one on average and up to 1.1 eV off, and O's in twelve oxides 0.8 eV and up to 1.9; no alloy or metallic compound was checked, and of magnetic compounds only two oxides, whose O vacancies were 0.3 and 0.9 eV too high."}, "notes": ["It is in a supercell of 96 atoms that repeats every 11.6 Å.", "In the compound the chemical potential of O is at most its element's, and wherever it is lower, the vacancy costs less by as much.", "Only the neutral defect was calculated, though in a crystal with a gap a charged one may cost less.", "An element's sites are numbered in the order in which the structure lists them.", "The values leave out spin–orbit coupling.", "The remaining notes are on the crystal's structure and ground state.", "The gap in r²SCAN is typically 20 to 30% too narrow, by our tests."], "structure": {"cell": {"a": 20.539, "b": 5.798, "c": 5.722}, "sites": [["Sr", "4c", 0, 0.2468, 0.25], ["Sr", "8g", 0.1868, 0.2387, 0.25], ["Sn", "8g", 0.0985, 0.7489, 0.25], ["O", "4c", 0, 0.6836, 0.25], ["O", "8e", 0.0843, 0, 0], ["O", "8e", 0.3898, 0, 0], ["O", "8g", 0.197, 0.8036, 0.25]], "relaxed_in": "r²SCAN", "starting_structure": "a calculated one from the Materials Project"}, "values": {"formation_energy_with_its_atom_put_in_its_element_eV": 4.63, "the_same_with_no_atom_moved_eV": 4.93, "element_as": "O₂ molecules", "change_of_net_moment_muB": 0.0}, "ground_state": {"method": "r²SCAN", "program": "dft", "energy_above_hull_meV_per_atom": 1, "magnetic_order": "none"}, "notes_on_the_results": {"notes": ["Of the sites that DFT relaxed, the cheapest is O1.", "Relaxing moves the nearest atoms: 2 Sn by 0.19 Å inwards on average.", "The crystal's gap in r²SCAN is 3.14 eV, and the vacancy leaves 2.0 electrons in it, about 1.5 eV above the valence band.", "The vacancy is set against the supercell relaxed without it, which lies 0.11 eV under the undistorted crystal. A learned potential (PET-OMat) gave DFT its first guesses, and found no other low minimum by pushing the atoms around this vacancy. Also relaxed: O3, 0.15 eV higher (its largest move is Sn's 0.20 Å and its highest filled level lies about 1.5 eV above the valence band); O2, 0.24 eV higher (its largest move is O's 0.27 Å and its highest filled level lies about 1.6 eV above the valence band); O4, 0.27 eV higher (its largest move is O's 0.25 Å and its highest filled level lies about 1.6 eV above the valence band)."]}, "run_times": {"this_property": ["The learned potential PET-OMat, relaxations of a supercell with a vacancy (95 atoms, 4 defect positions): 2.0 min on 16 vCPUs (Intel Xeon).", "r²SCAN relaxation in a fixed cell, 5 runs (4 k-points): from 30 s (96 atoms, 6 steps) to 42 s (95 atoms, 7 steps) on 16 vCPUs (AMD EPYC), summing to 3.1 min.", "r²SCAN single point, 16 runs: from 15 s (24 atoms, 64 k-points) to 53 s (95 atoms, 16 k-points) on 16 vCPUs, summing to 8.8 min.", "r²SCAN single point (24 atoms, 16 k-points): 16 s on 4 vCPUs (AMD EPYC).", "Together these used 3.7 vCPU-hours.", "Its runs, timed or not, include those on the perfect crystal, but not any shared ones behind its element's energy."]}}